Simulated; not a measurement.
{"formula": "BaZnOS", "space_group": "Cmcm", "property": "vacancy", "of": {"defect": "Zn vacancy", "charge": 0}, "method": {"name": "r²SCAN supercell, relaxed in a fixed cell", "program": "dft", "known_error": "In 25 pure metals the vacancy's energy was 0.3 eV from the measured one on average and up to 1.1 eV off, and five vacancies other than O's in compounds with a gap were 0.2 to 1.1 eV too low; no alloy or metallic compound was checked, and of magnetic compounds only two oxides, whose O vacancies were 0.3 and 0.9 eV too high."}, "notes": ["It is in a supercell of 64 atoms that repeats every 10.0 Å.", "In the compound the chemical potential of Zn is at most its element's, and wherever it is lower, the vacancy costs less by as much.", "Only the neutral defect was calculated, though in a crystal with a gap a charged one may cost less.", "The remaining notes are on the crystal's structure and ground state.", "The gap in r²SCAN is typically 20 to 30% too narrow, by our tests."], "caution": "Some of these results are doubtful; see the notes after them.", "structure": {"cell": {"a": 3.954, "b": 12.904, "c": 6.124}, "sites": [["Ba", "4c", 0, 0.3926, 0.25], ["Zn", "4c", 0, 0.0971, 0.25], ["O", "4a", 0, 0, 0], ["S", "4c", 0, 0.6918, 0.25]], "relaxed_in": "r²SCAN", "starting_structure": "a measured one from the Crystallography Open Database"}, "values": {"formation_energy_with_its_atom_put_in_its_element_eV": 4.21, "element_as": "hcp Zn (space group P6_3/mmc)", "change_of_net_moment_muB": 0.0}, "ground_state": {"method": "r²SCAN", "program": "dft", "energy_above_hull_meV_per_atom": 0, "magnetic_order": "none"}, "notes_on_the_results": {"notes": ["With no atom moved, it would take 5.20 eV in a run without spin, and perhaps far less with spin. In the unrelaxed cell, electrons or holes crowd the bands, for which our own rough estimate has taken 0.22 eV off. Without such corrections, relaxing gains 1.21 eV.", "Relaxing moves the nearest atoms: 2 O by between 0.53 Å inwards and 0.24 Å outwards; 2 S by between 0.46 Å inwards and 0.06 Å outwards. That counts only the distance from the site, and the whole move is up to 1.33 Å. The distances that shorten by 0.4 Å or more, to under 3.6 Å, are 1 O–S from 3.52 to 1.67 Å, 1 Ba–S from 3.86 to 3.33 Å, 1 S–Zn from 4.10 to 3.60 Å, 1 O–Zn from 4.42 to 3.21 Å and 1 O–O from 3.95 to 3.33 Å.", "The crystal's gap in r²SCAN is 2.69 eV, and the vacancy leaves no level deep in it, and no free electrons or holes.", "A learned potential (PET-OMat) gave DFT its first guess. It also pushed the atoms around this vacancy to look for other minima, and the lowest that it reached in that way led DFT to the form that counts. Such a search can miss a still lower one. Three further starting structures for DFT had a new bond between two of the vacancy's anions. Those gave no clearly lower form. Also relaxed: the same site from its first guess, 0.08 eV higher (its largest move is Ba's 0.27 Å); the same site from a starting structure with bonded anions, 0.98 eV higher (its largest move is S's 0.92 Å and its shortest new contact is S–S at 2.14 Å); the same site from a starting structure with bonded anions, 1.77 eV higher (its largest move is O's 0.78 Å and its shortest new contact is O–O at 1.51 Å)."]}, "run_times": {"this_property": ["The learned potential PET-OMat, relaxations of a supercell with a vacancy (63 atoms, 1 defect position): 51 s on 16 vCPUs (AMD EPYC).", "r²SCAN relaxation in a fixed cell, 6 runs (8 k-points): from 20 s (63 atoms, 4 steps) to 45 s (63 atoms, 9 steps) on 16 vCPUs (AMD EPYC), summing to 3.3 min.", "r²SCAN single point, 12 runs (63 atoms): from 22 s (16 k-points) to 48 s (8 k-points, spin-polarised) on 16 vCPUs (AMD EPYC), summing to 7.2 min.", "r²SCAN single point, 3 runs: from 10 s (8 atoms, 64 k-points) to 45 s (63 atoms, 8 k-points) on 4 vCPUs (AMD EPYC), summing to 71 s.", "Together these used 3.1 vCPU-hours.", "Its runs, timed or not, include those on the perfect crystal, but not any shared ones behind its element's energy."]}}